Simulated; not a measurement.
{"formula": "C10H9BrN4OS", "space_group": "P-1", "property": "relaxed structure and formation energy", "method": {"name": "r²SCAN+rVV10", "program": "dft", "known_error": "On molecular and organic crystals with hydrogen in our tests, none with a Hubbard U, it put 14 formation energies 0.1 eV per atom below their measured enthalpies, and made volumes 5% too small, on average. Its competing phases and elements may have used any of our builds. Put on one zero, their energies agreed within 0.13 meV per atom in nine of ten, but about one magnetic run in fifty ended in another state."}, "notes": ["The hull is built from a list of measured and predicted phases of these elements, in the same method. Most of those were relaxed by a learned potential and then loosely by DFT, which in a few left the potential's cell as it was.", "The formation energy leaves out zero-point energy, which matters with so much hydrogen, and in our tests those of compounds rich in N–H bonds lay 0.06 to 0.19 eV per atom below their measured enthalpies.", "The cohesive energy is relative to free atoms, and not to free molecules.", "An organic compound can lie far above the hull and still keep, since its bonds change only over high barriers.", "The groups are judged by their atoms' distances, and leave out bonds to metals.", "A label such as C1 counts that element's sites, in the structure's order.", "The formation energy is relative to graphite, H₂ molecules, O₂ molecules, N₂ molecules, orthorhombic S₈ and solid Br₂.", "Our list of phases has no other structure of this formula, so none was compared.", "In a crystal of molecules, the gap in r²SCAN+rVV10 was typically 35 to 45% narrower than by G₀W₀ in our tests."], "structure": {"cell": {"a": 6.732, "b": 6.957, "c": 12.339, "alpha": 82.98, "beta": 87.71, "gamma": 82.46}, "sites": [["C", "2i", 0.0614, 0.2292, 0.4798], ["C", "2i", 0.0857, 0.2449, 0.7506], ["C", "2i", 0.1628, 0.1595, 0.8543], ["C", "2i", 0.1937, 0.2847, 0.9322], ["C", "2i", 0.1969, 0.9543, 0.8828], ["C", "2i", 0.2221, 0.6758, 0.4291], ["C", "2i", 0.2531, 0.2058, 0.0352], ["C", "2i", 0.2561, 0.88, 0.9884], ["C", "2i", 0.2704, 0.1433, 0.4624], ["C", "2i", 0.2829, 0.004, 0.0641], ["H", "2i", 0.0489, 0.4034, 0.7362], ["H", "2i", 0.1214, 0.8971, 0.744], ["H", "2i", 0.1678, 0.4414, 0.9092], ["H", "2i", 0.2802, 0.7234, 0.0099], ["H", "2i", 0.3021, 0.1383, 0.3756], ["H", "2i", 0.2969, -0.0029, 0.5069], ["H", "2i", 0.3285, 0.9436, 0.1459], ["H", "2i", 0.3571, 0.5515, 0.5787], ["H", "2i", 0.373, 0.2299, 0.4954], ["O", "2i", 0.1711, 0.8263, 0.8139], ["N", "2i", 0.0277, 0.7658, 0.4182], ["N", "2i", 0.0587, 0.135, 0.676], ["N", "2i", 0.0632, 0.6851, 0.5949], ["N", "2i", 0.2351, 0.6287, 0.538], ["S", "2i", 0.3987, 0.6447, 0.331], ["Br", "2i", 0.2993, 0.3687, 0.1422]], "relaxed_in": "r²SCAN+rVV10", "before_relaxation": {"source": "a measured one from the Crystallography Open Database", "space_group": "P-1", "cell": {"a": 6.978, "b": 7.153, "c": 12.312, "alpha": 83.56, "beta": 88.82, "gamma": 79.99}, "sites": [["C", "2i", 0.0585, 0.2362, 0.4782], ["C", "2i", 0.0834, 0.234, 0.7504], ["C", "2i", 0.1609, 0.1469, 0.8552], ["C", "2i", 0.1892, 0.2752, 0.9322], ["C", "2i", 0.1983, 0.952, 0.8857], ["C", "2i", 0.2197, 0.6781, 0.4312], ["C", "2i", 0.2521, 0.2008, 0.0355], ["C", "2i", 0.2585, 0.8812, 0.9911], ["C", "2i", 0.2615, 0.1524, 0.4591], ["C", "2i", 0.2855, 0.003, 0.0659], ["H", "2i", 0.0514, 0.3663, 0.7371], ["H", "2i", 0.14, 0.877, 0.758], ["H", "2i", 0.1654, 0.4065, 0.9126], ["H", "2i", 0.2807, 0.75, 0.0114], ["H", "2i", 0.2832, 0.1481, 0.3822], ["H", "2i", 0.2886, 0.0253, 0.4962], ["H", "2i", 0.3259, 0.9544, 0.1365], ["H", "2i", 0.339, 0.56, 0.569], ["H", "2i", 0.3457, 0.229, 0.4866], ["O", "2i", 0.1727, 0.821, 0.8183], ["N", "2i", 0.0286, 0.7668, 0.4201], ["N", "2i", 0.0586, 0.1292, 0.6755], ["N", "2i", 0.067, 0.6749, 0.5963], ["N", "2i", 0.2348, 0.6254, 0.5387], ["S", "2i", 0.3907, 0.6494, 0.3335], ["Br", "2i", 0.2955, 0.3635, 0.1408]]}}, "values": {"formation_energy_eV_per_atom": -0.032, "energy_above_hull_meV_per_atom": 306, "cohesive_energy_eV_per_atom": 4.83, "band_gap_eV": 2.44, "gap_is_direct": false, "least_direct_gap_eV": 2.51, "density_g_per_cm3": 1.83, "volume_Å3_per_atom": 10.93, "magnetic_order": "none", "covalent_groups_of_non_metals_per_formula_unit": {"C10H9BrN4OS": 1}, "dimensions_of_bonding": 0, "is_polar": false, "nearest_neighbours_Å": {"H–O": 0.99, "H–N": 1.03, "C–H": 1.08, "C–N": 1.3, "C–O": 1.34, "C–C": 1.37, "C–S": 1.68, "C–Br": 1.9}, "neighbours": {"C1": "2 N at 1.31 and 1.37 Å and 1 C at 1.47 Å", "C2": "1 H at 1.09 Å, 1 N at 1.30 Å and 1 C at 1.43 Å (N–C–C 120°)", "C3": "3 C (1 at 1.41, 1 at 1.42 and 1 at 1.43 Å)", "C4, C8 and C10": "1 H at 1.08 to 1.09 Å and 2 C at 1.37 to 1.41 Å (C–C–C 119 to 121°)", "C5": "1 O at 1.34 Å and 2 C at 1.39 and 1.42 Å", "C6": "2 N at 1.35 and 1.38 Å (102° apart) and 1 S at 1.68 Å", "C7": "2 C at 1.37 and 1.40 Å (121° apart) and 1 Br at 1.90 Å", "C9": "3 H at 1.09 Å and 1 C at 1.47 Å", "H1, H3, H4, H5, H6, H7 and H9": "1 C at 1.08 to 1.09 Å", "H2": "1 O at 0.99 Å, facing 1 N at 1.77 Å (O–H···N 142°)", "H8": "1 N at 1.03 Å, facing 1 S at 2.23 Å (N–H···S 174°)", "O": "1 H at 0.99 Å and 1 C at 1.34 Å", "N1": "2 C at 1.37 and 1.38 Å and 1 N at 1.39 Å", "N2 and N3": "1 C at 1.30 to 1.31 Å and 1 N at 1.37 to 1.39 Å (C–N–N 105 to 115°)", "N4": "1 H at 1.03 Å, 1 C at 1.35 Å and 1 N at 1.37 Å (C–N–N 114°)", "S": "1 C at 1.68 Å", "Br": "1 C at 1.90 Å"}, "lowest_mixture_of_other_formulas": [{"formula": "C", "share_of_atoms": 0.358}, {"formula": "NH4Br", "space_group": "P-43m", "share_of_atoms": 0.231, "formation_energy_eV_per_atom": -0.6, "structure_is_from": "the Materials Project"}, {"formula": "NH4CH2O2N", "space_group": "Ibam", "share_of_atoms": 0.211, "formation_energy_eV_per_atom": -0.731, "structure_is_from": "the Materials Project"}, {"formula": "(NH4)2S5", "space_group": "P2_1/c", "share_of_atoms": 0.115, "formation_energy_eV_per_atom": -0.3, "structure_is_from": "the Materials Project"}, {"formula": "N2", "space_group": "P4_2/mnm", "share_of_atoms": 0.046, "formation_energy_eV_per_atom": -0.047, "structure_is_from": "the Materials Project"}, {"formula": "C3H6N6", "space_group": "P2_1/c", "share_of_atoms": 0.038, "formation_energy_eV_per_atom": -0.23}], "energy_above_that_mixture_meV_per_atom": 306}, "measured": ["Measured at an unlisted temperature: a = 6.978 Å, b = 7.153 Å, c = 12.312 Å, α = 83.56°, β = 88.82° and γ = 79.99° (Acta Crystallographica E, 2008; COD 2217505). The relaxed volume is 5.5% smaller. In the measured cell, the relaxed fractional coordinates put every atom but H within 0.10 Å of its measured place, and every H within 0.27 Å. A measured place of H is often rough, above all where it was found with X-rays, which hardly see H and put it too near the atom that it is bonded to."], "notes_on_the_results": {"notes": ["DFT reaches this structure both by itself and after a learned potential has taken the relaxation's first steps. No distortion of lower symmetry was looked for, except any that an order of spins or orbitals brings, so the crystal may be unstable against one.", "Its volume ends 5% smaller than in the measured structure from which it began. The calculation leaves out thermal and zero-point expansion.", "The strongest bonds, judged by their lengths, form separate C₁₀H₉ON₄SBr groups, and the shortest contact between those is H–S at 2.23 Å. Between atoms other than H it is O–N at 3.13 Å.", "No moments survive from a start with parallel spins.", "The band gap is indirect, from Γ to the zone-boundary point k = (0.5, 0, 0.5). The least direct gap lies at a point near k = (−0.24, 0.17, 0.29). Here k is in the reciprocal axes of the conventional cell."]}, "run_times": {"relaxation_and_ground_state": ["The learned potential PET-MAD, first guess at the structure, which DFT may not use (52 atoms): 46 s on 4 vCPUs (AMD EPYC).", "r²SCAN+rVV10 single point, 2 runs (52 atoms, 18 k-points, spin-polarised): 12 to 15 s each on 16 vCPUs (AMD EPYC).", "r²SCAN+rVV10 relaxation, 4 runs (52 atoms): from 11 s (18 k-points, 2 steps) to 73 s (90 k-points, 2 steps) on 16 vCPUs, summing to 2.5 min.", "r²SCAN+rVV10 single point with band energies, 3 runs (52 atoms, 18 k-points): from 15 s (bands at 15 k-points) to 22 s (bands at 88 k-points) on 16 vCPUs, summing to 55 s.", "Together these used 64 vCPU-minutes."]}}